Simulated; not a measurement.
{"formula": "TmAu2", "space_group": "I4/mmm", "property": "surface energy and work function", "of": {"face": "(1 1 0)", "termination": "TmAu2, with TmAu2 at 2.59 Å beneath it as cut"}, "method": {"name": "r²SCAN on a slab", "program": "our DFT code", "known_error": "In our r²SCAN tests, work functions were 0.2 eV too low on average and up to 0.7 (37 faces of 16 crystals), and five elements' mean surface energies within 21% of measurement; compounds' are untested."}, "notes": ["The surface stress is rough: in our test on one face of a metal, it went from 0.8 to 1.9 N/m with the mesh and the thickness.", "The cut breaks 17.3 Tm–Au (2.98 Å), 8.6 Au–Au (3.01 Å) and 8.6 Tm–Tm (3.67 Å) bonds per nm², for the two new faces together.", "The slab is bare and stoichiometric. A learned potential (PET-OMat) chose its cut and starting positions, from which r²SCAN relaxed it. A reconstruction may have been missed, and no other thickness was tried.", "The values leave out spin–orbit coupling.", "The remaining notes are on the crystal's structure and ground state.", "Tm is calculated as trivalent, with its 4f electrons held in the core, so their moment and levels are left out. Its PAW file is pslibrary's, regenerated with an added f projector that was set by agreement with VASP.", "The ground state's values with spin–orbit coupling are our DFT code's without it, plus the changes that VASP finds in r²SCAN, since our DFT code can't add it with our PAW files that hold 4f electrons in the core."], "structure": {"cell": {"a": 3.67, "c": 8.91}, "sites": [["Tm", "2a", 0, 0, 0], ["Au", "4e", 0, 0, 0.3356]], "relaxed_in": "r²SCAN", "starting_structure": "a measured one from the Crystallography Open Database", "slab": {"atoms": 18, "thickness_A": 15.6, "surface_cell": {"a": 5.16, "b": 5.16, "gamma": 119.6}}}, "values": {"surface_energy_J_per_m2": 1.09, "work_function_eV": 3.97, "tensile_surface_stress_averaged_over_directions_N_per_m": 1.7, "outer_atoms_move_out_from_slab_middle_A": {"Tm": 0.0, "Au": -0.05}}, "ground_state": {"method": "r²SCAN", "program": "our DFT code", "energy_above_hull_meV_per_atom": 0, "magnetic_order_without_4f_moments": "none"}, "run_times": {"this_property": ["The learned potential PET-OMat, first guess at the structure, which DFT may not use (3 atoms): 10 s on 4 vCPUs (AMD EPYC).", "The learned potential PET-OMat, screening and relaxations of candidate slabs, 3 runs (at most 112 atoms): from 20 s (1 face) to 68 s (12 faces) on 16 vCPUs (AMD EPYC), summing to 1.8 min.", "Our DFT code, r²SCAN relaxation in a fixed cell, 3 runs (cell with vacuum): from 15 s (18 atoms, 49 k-points, 3 steps) to 30 s (15 atoms, 100 k-points, 5 steps) on 16 vCPUs (AMD EPYC), summing to 60 s.", "Our DFT code, r²SCAN single point, 2 runs (cell with vacuum): 24 s (15 atoms, 225 k-points) and 65 s (18 atoms, 121 k-points) on 16 vCPUs.", "Our DFT code, r²SCAN single point, 4 runs: from 16 s (3 atoms, 15×15×15 k-mesh) to 46 s (3 atoms, 4,500 k-points) on 4 vCPUs (AMD EPYC), summing to 2.2 min.", "Together these used 78 vCPU-minutes.", "These runs were for 3 cuts of its faces together."]}}